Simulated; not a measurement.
{"formula": "Pd4CuAg3", "space_group": "I4/mmm", "property": "orbital make-up of the electronic states", "method": {"name": "r²SCAN, with Löwdin's projections of the states", "program": "our DFT code", "known_error": "In our tests on 61 crystals, our DFT code and VASP agreed within 0.05 eV on a centre and 1 point on a share nine times in ten, but another choice of orbitals often changes a share by 10 to 60% of itself, and typically moves a centre by 0.1 eV, or by 0.3 for an early metal's d and 0.7 for a metal's p."}, "notes": ["Our DFT code projects the states on free atoms' orbitals, made orthogonal by Löwdin's method, and our own script averages over energy, so counts and shares are approximate.", "A shell's centre is the mean energy of the middle 80% of its filled states, over all its element's atoms, and its marks are the means around their 10% and 90% points. Its count includes its share of the bonds, so a formally empty shell has one too.", "Energies are from the Fermi level, and states are counted down to −12 eV. A shell may have gaps between its marks, so its centre is a mean and needn't be a level. Weight in a distant band can pull a mark far out, and the centre too.", "Densities of states are of both spins, and are converged to about 5%, except beside narrow peaks and in dips. Those at the Fermi level are averaged over about 0.1 eV, so beside a steep edge they take in its tail.", "The rest of the states lies in shells that aren't named, such as most elements' outer s, or in no orbital, as between the atoms. Most metals' empty p shells aren't projected on, so their neighbours' counts and shares take in part of that weight."], "structure": {"cell": {"a": 3.945, "c": 15.77}, "sites": [["Pd", "8g", 0, 0.5, 0.1203], ["Cu", "2a", 0, 0, 0], ["Ag", "2b", 0, 0, 0.5], ["Ag", "4e", 0, 0, 0.2499]], "relaxed_in": "r²SCAN", "starting_structure": "a calculated one from the Alexandria database"}, "values": {"filled_shells": {"Pd 4d": {"electrons_per_atom": 9.5, "centre_eV": -2.12, "lower_mark_eV": -4.5, "upper_mark_eV": -0.6}, "Cu 3d": {"electrons_per_atom": 9.8, "centre_eV": -2.01, "lower_mark_eV": -3.4, "upper_mark_eV": -0.9}, "Ag 4d": {"electrons_per_atom": 9.8, "centre_eV": -4.4, "lower_mark_eV": -5.5, "upper_mark_eV": -2.2}}, "states_at_the_fermi_level_per_eV_per_atom": 0.41, "mean_states_per_eV_per_atom_in_ranges_from_the_fermi_level": {"−1.5 to 0 eV": 1.69, "−0.3 to 0 eV": 0.46, "0 to 0.3 eV": 0.38, "0 to 1.5 eV": 0.28}, "shares_at_the_fermi_level_percent": {"Pd 4d": 56, "Ag 4d": 6, "Cu 3d": 5, "the rest": 32}, "states_at_the_fermi_level_per_eV_per_atom_of_its_element": {"Pd 4d": 0.47, "Cu 3d": 0.17, "Ag 4d": 0.069}}, "ground_state": {"method": "r²SCAN", "program": "our DFT code", "energy_above_hull_meV_per_atom": 38, "magnetic_order": "none"}, "notes_on_the_results": {"notes": ["Within 1.5 eV of the Fermi level the density of states, per eV and atom and averaged over about 0.1 eV, is highest (2.59) at −1.40 eV. It stays above half of that from −1.73 to −0.43 eV, which reaches beyond those 1.5 eV. Within 1.5 eV of the Fermi level it is lowest (0.22) at +1.45 eV."]}, "run_times": {"this_property": ["Our DFT code, r²SCAN single point with density of states (8 atoms, 9×9×9 k-mesh, 17×17×17 k-mesh for the density of states): 21 s on 16 vCPUs (AMD EPYC)."]}}